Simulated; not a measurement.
{"formula": "Y4Ir3Ag", "space_group": "P4/mmm", "property": "Bader charges", "method": {"name": "r²SCAN, with Bader's analysis of the density", "program": "our DFT code", "known_error": "In our tests on over 100 crystals, our DFT code's and VASP's mean charges of an element differed by 0.01 e in the median, and by about 0.3 e at most, in perchlorates, where our DFT code's match a calculation with all the electrons."}, "notes": ["Sites are numbered by element in the order of the structure's list, and are given only where an element's atoms differ by 0.05 e or more.", "A Bader charge is not an oxidation state: in a salt it's usually smaller, and in an alloy it also counts how the atoms share the space.", "Our own script averages the atoms' charges, and gives any maximum of the density on a bond between two like atoms of a non-metal or metalloid to those atoms.", "Electrons between the atoms, as in an electride, count as an atom's unless the density has a maximum there.", "The values leave out spin–orbit coupling."], "caution": "The crystal's structure or ground state is in some doubt; see the notes after the results.", "structure": {"cell": {"a": 4.901, "c": 6.909}, "sites": [["Y", "4i", 0, 0.5, 0.2415], ["Ir", "1a", 0, 0, 0], ["Ir", "1b", 0, 0, 0.5], ["Ir", "1c", 0.5, 0.5, 0], ["Ag", "1d", 0.5, 0.5, 0.5]], "relaxed_in": "r²SCAN", "starting_structure": "a calculated one from the Alexandria database"}, "values": {"mean_charges_e": {"Y": 1.68, "Ir": -1.9, "Ag": -1.01}, "charges_of_unlike_sites_e": {"Ir1": -1.77, "Ir2": -1.99, "Ir3": -1.94}, "mean_basin_volumes_Å3": {"Y": 14.4, "Ir": 28.2, "Ag": 23.8}}, "ground_state": {"method": "r²SCAN", "program": "our DFT code", "energy_above_hull_meV_per_atom": 26, "magnetic_order": "antiferromagnetic", "kind_of_order_is_decided_in_this_method": false}, "notes_on_the_results": {"notes": ["The remaining notes are on the crystal's structure and ground state.", "The crystal lies 26 meV per atom above another structure of this formula, one built by analogy with a form of Dy₄Ir₃Ag, in space group R-3m.", "The magnetic order is undecided, since the lowest states are too close to rank with confidence. DFT often gives a metal weak moments that the real one lacks, so this one's may not be real."]}, "run_times": {"this_property": ["Our DFT code, r²SCAN single point with Bader charges (16 atoms, 250 k-points, spin-polarised): 35 s on 16 vCPUs (Intel Xeon)."]}}